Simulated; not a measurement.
{"formula": "LaMgPtAl", "space_group": "Cmc2_1", "property": "Bader charges", "method": {"name": "r²SCAN, with Bader's analysis of the density", "program": "our DFT code", "known_error": "In our tests on over 100 crystals, our DFT code's and VASP's mean charges of an element differed by 0.01 e in the median, and by about 0.3 e at most, in perchlorates, where our DFT code's match a calculation with all the electrons."}, "notes": ["A Bader charge is not an oxidation state: in a salt it's usually smaller, and in an alloy it also counts how the atoms share the space.", "Our own script averages the atoms' charges, and gives any maximum of the density on a bond between two like atoms of a non-metal or metalloid to those atoms.", "Electrons between the atoms, as in an electride, count as an atom's unless the density has a maximum there.", "The values leave out spin–orbit coupling."], "structure": {"cell": {"a": 4.441, "b": 10.36, "c": 7.611}, "sites": [["La", "4a", 0, 0.0614, 0], ["Mg", "4a", 0, 0.3455, 0.1814], ["Pt", "4a", 0, 0.218, 0.4865], ["Al", "4a", 0, 0.3386, 0.7934]], "relaxed_in": "r²SCAN", "starting_structure": "a calculated one from the Open Quantum Materials Database"}, "values": {"mean_charges_e": {"La": 1.32, "Mg": 1.42, "Pt": -3.21, "Al": 0.47}, "mean_basin_volumes_Å3": {"La": 24.0, "Mg": 7.6, "Pt": 36.9, "Al": 19.0}}, "ground_state": {"method": "r²SCAN", "program": "our DFT code", "energy_above_hull_meV_per_atom": 14, "magnetic_order": "none"}, "run_times": {"this_property": ["Our DFT code, r²SCAN single point with Bader charges (8 atoms, 540 k-points): 58 s on 4 vCPUs (AMD EPYC)."]}}